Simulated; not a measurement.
{"property": "formation energy and charge levels of a defect in a 2D semiconductor or insulator", "host": "monolayer WSe₂ (2H)", "formula": "WSe2", "defect": "an adatom of O", "symbol": "O_ad", "series": ["Adatoms on monolayer WSe₂, with what is put in changing", "Monolayers with O as an adatom, with the host changing", "O_ad in monolayer WSe₂, with the biaxial strain changing"], "method": "Plane-wave PAW DFT in our DFT code, on a free-standing monolayer that repeats only in its plane, with no symmetry and no vibrations. r²SCAN+rVV10 made 84 rough relaxations in a cell of 48 sites at one k-point, from different sites, remade bonds, random moves and net spins, and from the lowest neutral shapes among 120 relaxations in the learned potential PET-MAD and in another. r²SCAN+rVV10 relaxed the lowest few at each charge in the main cell of 108 sites at Γ, and HSE06, which has no dispersion here, relaxed the lowest few of those, and each charge's shape at the next. r²SCAN+rVV10 also tried HSE06's lowest. rev-vdW-DF2 relaxed only r²SCAN+rVV10's lowest, or failing that HSE06's. Each of these three functionals has its own lattice, which is held. Forces were brought under 0.025 eV/Å. The charges from −2 to +2 were tried. The screened hybrid is a single point on HSE06's structure. It is r²SCAN with a share of exact exchange that follows the sheet's calculated screening, from 6% at short range to 100% at long range. Spin–orbit coupling is only in the values that name it, which are single points with any moment along the normal. Each listed charge's lowest state in the main cell was tested by our DFT code's search for lower electronic states. A charged cell is corrected to a lone defect by our own form of the dielectric-slab correction (after Komsa and others, Phys. Rev. X 4, 031044), with r²SCAN+rVV10's static polarisabilities and the far atoms' potentials. The large cell has 243 sites.", "lab_check_and_known_error": "This kind missed its lab check for levels, sites and ionisation energies, and passed it for the type of doping. The levels were measured by tunnelling in Mo and W dichalcogenides on substrates, while these sheets are free, and are themselves uncertain by 0.1 to 0.35 eV. With spin–orbit shifts added, HSE06's one-electron levels missed 21 measured depths by 0.30 eV on average (14% of the gap, against a mark of 10%), mostly by being shallower, and ordered 87% of clearly different pairs rightly. Its charge transition levels missed 12 by 0.29 eV (15%), the screened hybrid's by 0.27 (14%), and both ordered only 55% rightly. HSE06 had the measured type of doping in 24 of 26 cases, and the site, shape or spin in 10 of 14, some of them measured on thicker crystals, and two hosts' ionisation energies missed by 3% on average. Before doubtful measurements were set aside those were 25 of 29, 10 of 15 and, for three hosts, 6%. No formation energy was checked against a measurement. In r²SCAN+rVV10, and mostly in Mo and W dichalcogenides, a cell about twice as large moved formation energies and levels by 0.02 eV on average (under 1% of the mean energy or gap), though a shallow carrier's can move by 0.2. In that functional VASP repeated 49 formation energies to 0.02 eV on average (0.7% of their mean size), and 99 levels to under 0.01 eV (0.3% of the gap). In 59 cases from across this kind, a search with three times the starts found an HSE06 state that was over 0.1 eV lower (4% of a typical gap) at 10 of 195 charges, by up to 0.85 eV, though at none in a Mo or W dichalcogenide.", "definitions": "A defect counts as named while its guests stay near their sites and no other atom leaves its own by most of a bond. Other defects of the same atoms, such as swaps, weren't searched in full. Charge transition levels are thermodynamic, between the lowest shapes and spins found at each charge, and include the weakly screened energy of charging a sheet in vacuum. Of the band gaps, only the screened hybrid's and G₀W₀'s have that energy too, so a level just beyond another method's edge (a negative depth) can be inside a free sheet's gap. The screened hybrid's depths can be a few tenths of an eV too large, as its gap is mostly wider than G₀W₀'s and lacks spin–orbit coupling. A substrate or a dielectric would narrow the gap, and make donors and acceptors shallower. A carrier spreads over the cell if its mean weight on the outer half of the atoms is over 60% of that on all. A charge that is only such a carrier isn't counted, and a method that doesn't hold a charge has no value for its levels. A defect that is positive at mid-gap acts as a donor, and one that is negative as an acceptor, while a neutral one may still be a deep trap. There two charges are given where a level lies within 0.1 eV, and a neutral defect's spread carrier counts as given up. The screening length is 2π times the in-plane polarisability. One-electron levels are Kohn–Sham eigenvalues above that method's valence band, aligned by the far atoms with no charge correction. They're among the ten bands on either side of the last filled one, less those that spread over the cell. Without spin or spin–orbit coupling each holds two electrons. HSE06's solid reservoirs have r²SCAN+rVV10's cells, which are scaled to its own minimum unless they hold layers, chains or molecules. In a limit that is rich in one of the host's elements, the monolayer sets the other's, and no further compound is considered. A method in which the monolayer is unstable against its elements has no such limits. Heights count from the bent sheet, and nearest atoms are in Å from the defect's middle, with z along the normal. Moments are Hirshfeld's. A small v is a vacancy.", "notes": ["In HSE06 and r²SCAN+rVV10 neutral O_ad is metastable, since the same atoms are lower as another defect, which is described at the end. No barrier between them was calculated, and no other neutral value is of that form.", "At the charge +2, r²SCAN+rVV10 didn't hold a further hole at the defect.", "At the charge +1, HSE06 didn't hold a further hole at the defect.", "In HSE06 the level to the charge -2 lies well inside the conduction band, and isn't listed.", "In the screened hybrid the charge -1 is stable over less than 0.15 eV, which is within the method's error."], "host_values": {"lattice_constants_Å": {"HSE06": [3.287], "r²SCAN+rVV10": [3.299], "rev-vdW-DF2": [3.304]}, "bonds_in_HSE06_Å": {"W–Se": [2.52]}, "band_gap_eV": {"HSE06": 2.08, "screened hybrid": 2.58, "r²SCAN+rVV10": 1.7, "rev-vdW-DF2": 1.6, "r²SCAN+rVV10 with spin–orbit coupling": 1.41, "G₀W₀ from r²SCAN, on HSE06's structure": 2.35}, "valence_band_from_the_vacuum_eV": {"HSE06": -5.47, "screened hybrid": -5.77, "r²SCAN+rVV10": -5.34, "rev-vdW-DF2": -5.31, "r²SCAN+rVV10 with spin–orbit coupling": -5.09}, "static_screening_length_in_r²SCAN+rVV10_Å": 44.1, "formation_energy_eV_per_formula_unit": {"HSE06": -1.94, "r²SCAN+rVV10": -1.62, "rev-vdW-DF2": -1.48}}, "formation_energy_when_neutral_eV": {"caution": "Some of these results are doubtful; see the notes after them.", "from O₂ gas": {"HSE06": 0.67, "r²SCAN+rVV10": 0.44, "rev-vdW-DF2": 0.37, "r²SCAN+rVV10 in the large cell": 0.44}, "notes_on_the_results": {"caution": ["At the charge 0 the same atoms were 0.5 eV lower as another defect, in HSE06, which isn't counted."]}}, "energy_released_as_the_free_neutral_atom_joins_the_sheet_eV": {"HSE06": 2.05, "r²SCAN+rVV10": 2.39, "rev-vdW-DF2": 2.72, "r²SCAN+rVV10 in the large cell": 2.39}, "charge_with_the_Fermi_level_at_mid_gap": {"HSE06": "0", "screened hybrid": "0", "r²SCAN+rVV10": "0", "rev-vdW-DF2": "0"}, "charges_stable_within_the_gap": {"HSE06": [0], "screened hybrid": [0, -1]}, "charge_transition_levels": [{"transition": "(0/-1)", "caution": "Some of these results are doubtful; see the notes after them.", "from_the_vacuum_eV": {"HSE06": -3.16, "screened hybrid": -3.22}, "above_the_valence_band_eV": {"HSE06": 2.31, "screened hybrid": 2.54}, "below_the_conduction_band_eV": {"HSE06": -0.23, "screened hybrid": 0.03}, "notes_on_the_results": {"caution": ["At the charge 0 the same atoms were 0.5 eV lower as another defect, in HSE06, which isn't counted. At the charge -1 the same atoms were 0.9 eV lower as another defect, in r²SCAN+rVV10's rough search, which isn't counted."]}}], "agreement_of_the_methods": "HSE06, r²SCAN+rVV10 and rev-vdW-DF2 agree on the sign of the formation energy from the elements, and span 0.30 eV, or 45% of the largest. HSE06, screened hybrid, r²SCAN+rVV10 and rev-vdW-DF2 agree on its charge at mid-gap. From the vacuum, the 2 functionals' (0/-1) levels span 0.06 eV, or 3% of HSE06's gap.", "states": [{"charge": 0, "method": "HSE06", "net_spin_μB": 0, "structure": "One O lies 1.50 Å beyond the sheet's outer plane of atoms, in line with a site of Se along the normal, with 1 Se at 1.64 Å.", "Bader_charges_e": ["O -1.00"], "one_electron_levels_in_the_gap_eV": {"HSE06": [], "r²SCAN+rVV10 with spin–orbit coupling": []}, "nearest_atoms": ["O 0.00 0.00 3.14", "Se 0.00 0.00 1.50", "Se -1.64 -2.85 1.66", "Se -3.29 0.00 1.66", "Se 1.65 -2.85 1.66", "Se 3.29 0.00 1.66", "Se -1.64 2.85 1.66", "Se 1.65 2.85 1.66", "W 0.00 -1.96 -0.03", "W -1.70 0.98 -0.03", "W 1.70 0.98 -0.03"]}, {"charge": -1, "method": "HSE06", "net_spin_μB": 1, "structure": "One O lies 1.46 Å beyond the sheet's outer plane of atoms, in line with a site of Se along the normal, with 1 Se at 1.65 Å.", "largest_moments_μB": ["W 0.33", "W 0.32", "W -0.10", "W 0.09", "W 0.08"], "Bader_charges_e": ["O -1.03"], "one_electron_levels_in_the_gap_eV": {"HSE06": ["1.63: up, filled, 70% on W, 30% on Se", "0.19: down, filled, 68% on W, 30% on Se"]}, "charge_correction_eV": 0.81, "nearest_atoms": ["O 0.00 0.00 3.11", "Se 0.04 -0.02 1.46", "Se 3.29 0.00 1.66", "Se -1.65 2.85 1.66", "Se 1.64 -2.85 1.66", "Se -3.29 0.00 1.66", "Se 1.64 2.90 1.70", "Se -1.70 -2.87 1.70", "W -1.71 0.98 -0.02", "W 1.74 1.09 -0.01", "W -0.07 -2.05 -0.01"]}], "lowest_neutral_shapes_of_the_search": [{"method": "r²SCAN+rVV10, roughly, in the small cell", "above_the_lowest_eV": 0.0, "net_spin_μB": 0, "structure": "One O lies 1.51 Å beyond the sheet's outer plane of atoms, in line with a site of Se along the normal, with 1 Se at 1.65 Å."}, {"method": "r²SCAN+rVV10, roughly, in the small cell", "above_the_lowest_eV": 0.63, "net_spin_μB": 0, "structure": "One O lies 0.32 Å beyond the sheet's outer plane of atoms, with 1 Se at 1.73 Å and 1 W at 2.08 Å. Of the host's atoms, these have drawn apart: Se–W from 2.53 to 3.20 Å."}], "the_same_neutral_atoms_as_another_defect": {"lower_by_eV": {"HSE06": 0.52, "r²SCAN+rVV10": 0.82}, "method": "HSE06", "net_spin_μB": 0, "structure": "One O lies in the sheet's middle plane, in a hollow, with 3 W at 1.98 Å."}, "run_times": ["r²SCAN+rVV10 single point in our DFT code (48 atoms): 18 s on 4 vCPUs (AMD EPYC).", "r²SCAN+rVV10 rough relaxations of the search, up to eight in turn, in our DFT code, 15 runs (49 atoms): 116 to 1,255 s each on 4 vCPUs (AMD EPYC, Intel Xeon).", "relaxations with a learned potential, and not DFT (49 atoms): 7 s on one shared H100.", "relaxations with the learned potential PET-MAD, and not DFT (49 atoms): 143 s on 16 vCPUs (AMD EPYC).", "r²SCAN+rVV10 single point in our DFT code, 3 runs (108 to 109 atoms): 47 to 52 s each on 16 vCPUs (AMD EPYC).", "r²SCAN+rVV10 relaxation in our DFT code, 10 runs (109 atoms): 53 to 612 s each on 16 vCPUs (AMD EPYC, Intel Xeon).", "HSE06 single point in our DFT code (108 atoms): 17 s on one H200.", "HSE06 relaxation in our DFT code, 2 runs (109 atoms): 150 to 211 s each on 16 vCPUs (AMD EPYC).", "HSE06 relaxation in our DFT code, 6 runs (109 atoms): 14 to 40 s each on one H100.", "r²SCAN+rVV10 search for a lower electronic state in our DFT code, 2 runs (109 atoms): 343 to 415 s each on 16 vCPUs (AMD EPYC).", "HSE06 search for a lower electronic state in our DFT code, in which at least one calculation stopped for want of memory, 2 runs (109 atoms): 1,436 to 1,569 s each on 16 vCPUs (AMD EPYC).", "HSE06 search for a lower electronic state in our DFT code, 2 runs (109 atoms): 1,322 to 1,405 s each on 60 vCPUs (AMD EPYC, Intel Xeon).", "screened hybrid single point in our DFT code (108 atoms): 36 s on one H200.", "screened hybrid single point with a search for a lower electronic state in our DFT code, 3 runs (109 atoms): 59 to 165 s each on one H100.", "rev-vdW-DF2 single point in our DFT code (108 atoms): 42 s on 16 vCPUs (AMD EPYC).", "rev-vdW-DF2 relaxation with a search for a lower electronic state in our DFT code, 3 runs (109 atoms): 65 to 861 s each on 16 vCPUs (AMD EPYC, Intel Xeon).", "r²SCAN+rVV10 spin–orbit single point in our DFT code (108 atoms): 15 s on one H200.", "r²SCAN+rVV10 spin–orbit single point with a search for a lower electronic state in our DFT code (109 atoms): 24 s on one H200.", "r²SCAN+rVV10 single point in our DFT code (243 atoms): 18 s on one H200.", "r²SCAN+rVV10 relaxation in our DFT code (244 atoms): 16 s on one H200.", "HSE06 search for a lower electronic state in our DFT code, 3 runs (109 atoms): 63 to 123 s each on one H100."]}